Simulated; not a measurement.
{"series": "Hf0.5Zr0.5O2 with 4 Sc on cation sites and 2 anion vacancies, in a cell of 32 formula units, as a (001) film", "what_changes": "the strain", "about": "These values are gathered from the members' own records, and the series may have further members that aren't given here. A pair of members is compared in the methods that have both. The methods disagree on it if two put it in opposite orders, each by more than any stated margin, and it's otherwise too close to tell if one is within that margin. Signs are counted likewise. A percentage is null where the mean size is within the margin. Agreement between methods doesn't show that they're right.", "quantities": [{"quantity": "the monoclinic (P2₁/c) phase's energy over that of the polar phase in the film's named orientation, in meV per formula unit", "methods_and_checks": ["DFT, from structures that the learned potential PET-MAD proposed. Each semilocal functional has its own relaxations, and any other method is a single point on those of r²SCAN+rVV10. A film is a bulk cell, strained from its own composition's stress-free polar phase. This phase takes its lowest orientation on that plane in r²SCAN+rVV10, while the polar one that it's set against isn't turned. The other methods mostly keep that orientation, which needn't be their lowest. The nearest checks against measurements follow, for r²SCAN+rVV10. The tetragonal phase's energy over the monoclinic's at 0 K, against the heats of that change in hot HfO2 and ZrO2: 28% too high on 2 values (mark 30%); the change is 98% off. This missed our marks. Whether the dopants with which one lab found a high remanent polarisation (Y, La, Sr, Ba, Nd, Sm and Er) favour polar over monoclinic HfO2, at 6.25%, more than those with a low one (Al, Ga, In, Mg, Co and Ni): 42 of 42 pairs go the right way. This met our marks. The order within either group wasn't tested. Which way HfO2's phases move with more Y, Sr, Ba, Mg or Ce, against experiment: 5 of 6 go the right way. This met our marks. The wrong one is Mg's."], "members": [{"member": "-2%", "note": "Its own record lists a doubt. The cell that is listed as the polar phase is strongly distorted, and lies 26% of the way to the tetragonal phase.", "r²SCAN": -28.9, "PBEsol": -26.6, "LDA": -6.7, "HSE06": -35.1}, {"member": "0%", "r²SCAN": -39.8, "PBEsol": -40.8, "LDA": -26.9, "HSE06": -47.8}, {"member": "2%", "r²SCAN": -81.1, "PBEsol": -79.9, "LDA": -66.3, "HSE06": -89.4}]}, {"quantity": "the tetragonal (P4₂/nmc) phase's energy over that of the polar phase in the film's named orientation, in meV per formula unit", "methods_and_checks": ["DFT, from structures that the learned potential PET-MAD proposed. Each semilocal functional has its own relaxations, and any other method is a single point on those of r²SCAN+rVV10. A film is a bulk cell, strained from its own composition's stress-free polar phase. This phase takes its lowest orientation on that plane in r²SCAN+rVV10, while the polar one that it's set against isn't turned. The other methods mostly keep that orientation, which needn't be their lowest. The nearest checks against measurements follow, for r²SCAN+rVV10. The tetragonal phase's energy over the monoclinic's at 0 K, against the heats of that change in hot HfO2 and ZrO2: 28% too high on 2 values (mark 30%); the change is 98% off. This missed our marks. Whether the dopants with which one lab found a high remanent polarisation (Y, La, Sr, Ba, Nd, Sm and Er) favour polar over monoclinic HfO2, at 6.25%, more than those with a low one (Al, Ga, In, Mg, Co and Ni): 42 of 42 pairs go the right way. This met our marks. The order within either group wasn't tested. Which way HfO2's phases move with more Y, Sr, Ba, Mg or Ce, against experiment: 5 of 6 go the right way. This met our marks. The wrong one is Mg's."], "members": [{"member": "-2%", "note": "Its own record lists a doubt. The cell that is listed as the polar phase is strongly distorted, and lies 26% of the way to the tetragonal phase. Of the Hf and Zr that could have eight bonds in the tetragonal cell, fewer keep them in r²SCAN (67%) than in r²SCAN+rVV10 (100%). So that cell has distorted there, and part of the difference between the functionals is one of structure.", "PBEsol": -6.9, "LDA": -28.2, "HSE06": -7.0}, {"member": "0%", "note": "Its own record lists a doubt. Of the Hf and Zr that could have eight bonds in the tetragonal cell, fewer keep them in r²SCAN (52%) and PBEsol (67%) than in r²SCAN+rVV10 (100%). So that cell has distorted there, and part of the difference between the functionals is one of structure.", "PBEsol": 11.2, "LDA": -1.4, "HSE06": 15.7}, {"member": "2%", "note": "No value, as the tetragonal phase distorted past our own limits for counting it as that phase."}]}, {"quantity": "the best-oriented polar phase's energy over that of the polar phase in the film's named orientation, in meV per formula unit", "methods_and_checks": ["DFT, from structures that the learned potential PET-MAD proposed. Each semilocal functional has its own relaxations, and any other method is a single point on those of r²SCAN+rVV10. A film is a bulk cell, strained from its own composition's stress-free polar phase. This phase takes its lowest orientation on that plane in r²SCAN+rVV10, while the polar one that it's set against isn't turned. The other methods mostly keep that orientation, which needn't be their lowest. The nearest checks against measurements follow, for r²SCAN+rVV10. The tetragonal phase's energy over the monoclinic's at 0 K, against the heats of that change in hot HfO2 and ZrO2: 28% too high on 2 values (mark 30%); the change is 98% off. This missed our marks. Whether the dopants with which one lab found a high remanent polarisation (Y, La, Sr, Ba, Nd, Sm and Er) favour polar over monoclinic HfO2, at 6.25%, more than those with a low one (Al, Ga, In, Mg, Co and Ni): 42 of 42 pairs go the right way. This met our marks. The order within either group wasn't tested. Which way HfO2's phases move with more Y, Sr, Ba, Mg or Ce, against experiment: 5 of 6 go the right way. This met our marks. The wrong one is Mg's."], "members": [{"member": "-2%", "note": "Its own record lists a doubt. The cell that is listed as the polar phase is strongly distorted, and lies 26% of the way to the tetragonal phase.", "r²SCAN": -23.7, "PBEsol": -22.7, "LDA": -25.0, "HSE06": -28.0}, {"member": "0%", "r²SCAN+rVV10": 0.0, "r²SCAN": 0.0, "PBEsol": 0.0, "LDA": 0.0, "HSE06": 0.0}, {"member": "2%", "r²SCAN+rVV10": -14.7, "r²SCAN": -14.1, "PBEsol": -13.4, "LDA": -13.5, "HSE06": -12.9}]}, {"quantity": "the polar phase's gap, in eV", "methods_and_checks": ["DFT, from structures that the learned potential PET-MAD proposed. Each semilocal functional has its own relaxations, and any other method is a single point on those of r²SCAN+rVV10. A film is a bulk cell, strained from its own composition's stress-free polar phase. The gap counts a defect's level. The nearest checks against measurements follow. The HSE06 gap, against a film of Hf0.5Zr0.5O2: 6% too high on 1 value (mark 10%). This met our marks."], "members": [{"member": "-2%", "note": "Its own record lists a doubt. The cell that is listed as the polar phase is strongly distorted, and lies 26% of the way to the tetragonal phase.", "r²SCAN+rVV10": 4.14, "r²SCAN": 4.17, "PBEsol": 3.66, "LDA": 3.66, "HSE06": 5.3}, {"member": "0%", "r²SCAN+rVV10": 4.09, "r²SCAN": 4.11, "PBEsol": 3.64, "LDA": 3.68, "HSE06": 5.23}, {"member": "2%", "r²SCAN+rVV10": 4.02, "r²SCAN": 4.09, "PBEsol": 3.61, "LDA": 3.58, "HSE06": 5.17}], "agreement": {"margin": 0.03, "all methods": {"on_each_member's_sign": {"agree": 3, "disagree": 0}, "on_each_pair's_order": {"agree": 1, "disagree": 0, "too_close_to_tell": 2}}, "r²SCAN against r²SCAN+rVV10": {"on_each_member's_sign": {"agree": 3, "disagree": 0}, "on_each_pair's_order": {"agree": 2, "disagree": 0, "too_close_to_tell": 1}, "mean_difference": 0.04, "mean_absolute_difference_as_percent_of_the_mean_size": 1.0, "mean_absolute_difference_in_changes_between_members_as_percent_of_their_mean_size": 41.7}, "PBEsol against r²SCAN+rVV10": {"on_each_member's_sign": {"agree": 3, "disagree": 0}, "on_each_pair's_order": {"agree": 1, "disagree": 0, "too_close_to_tell": 2}, "mean_difference": -0.447, "mean_absolute_difference_as_percent_of_the_mean_size": 10.9, "mean_absolute_difference_in_changes_between_members_as_percent_of_their_mean_size": 58.3}, "LDA against r²SCAN+rVV10": {"on_each_member's_sign": {"agree": 3, "disagree": 0}, "on_each_pair's_order": {"agree": 2, "disagree": 0, "too_close_to_tell": 1}, "mean_difference": -0.443, "mean_absolute_difference_as_percent_of_the_mean_size": 10.9, "mean_absolute_difference_in_changes_between_members_as_percent_of_their_mean_size": 58.3}, "HSE06 against r²SCAN+rVV10": {"on_each_member's_sign": {"agree": 3, "disagree": 0}, "on_each_pair's_order": {"agree": 3, "disagree": 0}, "mean_difference": 1.15, "mean_absolute_difference_as_percent_of_the_mean_size": 28.2, "mean_absolute_difference_in_changes_between_members_as_percent_of_their_mean_size": 16.7}}}, {"quantity": "the barrier to uniform reversal by the tetragonal structure, in meV per formula unit", "methods_and_checks": ["DFT, from structures that the learned potential PET-MAD proposed. Each semilocal functional has its own relaxations, and any other method is a single point on those of r²SCAN+rVV10. A film is a bulk cell, strained from its own composition's stress-free polar phase. A barrier is its top over the starting state, so it leaves out the larger climb from any lower structure on the way. Barriers have no measured values. The nearest checks against measurements follow, for r²SCAN+rVV10. The steepest slope of a uniform reversal's energy against its polarisation, on the route where it's least, against the coercive fields along c of (111) HfO2 films with Ce, Y or Zr: 7.7 times as large on 5 values (mark 50%). This missed our marks. Films switch by nuclei and moving walls."], "members": [{"member": "-2%", "note": "Its own record lists a doubt. The cell that is listed as the polar phase is strongly distorted, and lies 26% of the way to the tetragonal phase.", "r²SCAN": 28.3, "PBEsol": 21.3, "LDA": 18.4, "HSE06": 21.1}, {"member": "0%", "r²SCAN+rVV10": 26.4, "r²SCAN": 28.3, "PBEsol": 25.1, "LDA": 20.4, "HSE06": 26.3}, {"member": "2%", "r²SCAN+rVV10": 24.7, "r²SCAN": 22.5, "PBEsol": 23.1, "LDA": 23.7, "HSE06": 22.7}]}, {"quantity": "the barrier to uniform reversal across the cation planes, in meV per formula unit", "methods_and_checks": ["DFT, from structures that the learned potential PET-MAD proposed. Each semilocal functional has its own relaxations, and any other method is a single point on those of r²SCAN+rVV10. A film is a bulk cell, strained from its own composition's stress-free polar phase. A barrier is its top over the starting state, so it leaves out the larger climb from any lower structure on the way. Barriers have no measured values. The nearest checks against measurements follow, for r²SCAN+rVV10. The steepest slope of a uniform reversal's energy against its polarisation, on the route where it's least, against the coercive fields along c of (111) HfO2 films with Ce, Y or Zr: 7.7 times as large on 5 values (mark 50%). This missed our marks. Films switch by nuclei and moving walls."], "members": [{"member": "-2%", "note": "Its own record lists a doubt. The cell that is listed as the polar phase is strongly distorted, and lies 26% of the way to the tetragonal phase. In LDA, the reversed state of the route across the cation planes relaxed to a structure nearer to the tetragonal phase.", "r²SCAN": 172.6, "PBEsol": 157.2, "HSE06": 185.7}, {"member": "0%", "note": "Its own record lists a doubt. In r²SCAN the band across the cation planes settled on another way than in r²SCAN+rVV10, so its top (161.0 meV per formula unit) isn't counted as this route's barrier.", "r²SCAN+rVV10": 181.6, "PBEsol": 178.4, "LDA": 186.0, "HSE06": 204.9}, {"member": "2%", "note": "Its own record lists a doubt. In r²SCAN the band across the cation planes settled on another way than in r²SCAN+rVV10, so its top (169.6 meV per formula unit) isn't counted as this route's barrier. In PBEsol the band across the cation planes settled on another way than in r²SCAN+rVV10, so its top (153.2 meV per formula unit) isn't counted as this route's barrier.", "r²SCAN+rVV10": 179.6, "LDA": 172.4, "HSE06": 208.6}]}, {"quantity": "the barrier on the lowest free path found, in meV per formula unit", "methods_and_checks": ["DFT, from structures that the learned potential PET-MAD proposed. Each semilocal functional has its own relaxations, and any other method is a single point on those of r²SCAN+rVV10. A film is a bulk cell, strained from its own composition's stress-free polar phase. A barrier is its top over the starting state, so it leaves out the larger climb from any lower structure on the way. On a free path the rows of atoms needn't reverse in step, so its barrier depends on the cell's size. The main method is r²SCAN+rVV10. The other methods have only the saddle that is highest in the main one. Barriers have no measured values. The nearest checks against measurements follow, for r²SCAN+rVV10. The steepest slope of a uniform reversal's energy against its polarisation, on the route where it's least, against the coercive fields along c of (111) HfO2 films with Ce, Y or Zr: 7.7 times as large on 5 values (mark 50%). This missed our marks. Films switch by nuclei and moving walls."], "members": [{"member": "-2%", "note": "Its own record lists a doubt. The cell that is listed as the polar phase is strongly distorted, and lies 26% of the way to the tetragonal phase.", "r²SCAN": 22.1, "PBEsol": 18.4, "LDA": 16.1, "HSE06": 18.4}, {"member": "0%", "r²SCAN+rVV10": 23.0, "r²SCAN": 24.8, "PBEsol": 21.6, "LDA": 16.8, "HSE06": 23.2}, {"member": "2%", "r²SCAN+rVV10": 20.6, "r²SCAN": 18.9, "PBEsol": 18.6, "LDA": 18.4, "HSE06": 18.4}]}, {"quantity": "the polarisation that reverses by the tetragonal structure, in μC/cm²", "methods_and_checks": ["DFT, from structures that the learned potential PET-MAD proposed. Each semilocal functional has its own relaxations, and any other method is a single point on those of r²SCAN+rVV10. A film is a bulk cell, strained from its own composition's stress-free polar phase. The nearest checks against measurements follow, for r²SCAN+rVV10. The polarisation by the tetragonal route, against spontaneous ones inferred from Y-doped HfO2 films: 12% off on 3 values (mark 20%). This met our marks. That polarisation, against √3 times the remanent one of (111) HfO2 films with Ce, Y or Zr: 2.1 times as large on 5 values (mark 20%); the changes are 46% off; 2 of 2 go the right way. This missed our marks. A remanent value counts only the part of a film that is polar and switches."], "members": [{"member": "-2%", "note": "Its own record lists a doubt. The cell that is listed as the polar phase is strongly distorted, and lies 26% of the way to the tetragonal phase.", "PBEsol": 44.4, "LDA": 41.0}, {"member": "0%", "r²SCAN+rVV10": 42.1, "r²SCAN": 41.0, "PBEsol": 42.7, "LDA": 41.5}, {"member": "2%", "r²SCAN+rVV10": 36.4, "r²SCAN": 33.5, "PBEsol": 37.0, "LDA": 40.3}]}, {"quantity": "the polarisation that reverses across the cation planes, in μC/cm²", "methods_and_checks": ["DFT, from structures that the learned potential PET-MAD proposed. Each semilocal functional has its own relaxations, and any other method is a single point on those of r²SCAN+rVV10. A film is a bulk cell, strained from its own composition's stress-free polar phase. The nearest checks against measurements follow, for r²SCAN+rVV10. The polarisation by the tetragonal route, against spontaneous ones inferred from Y-doped HfO2 films: 12% off on 3 values (mark 20%). This met our marks. That polarisation, against √3 times the remanent one of (111) HfO2 films with Ce, Y or Zr: 2.1 times as large on 5 values (mark 20%); the changes are 46% off; 2 of 2 go the right way. This missed our marks. A remanent value counts only the part of a film that is polar and switches."], "members": [{"member": "-2%", "note": "Its own record lists a doubt. The cell that is listed as the polar phase is strongly distorted, and lies 26% of the way to the tetragonal phase. In LDA, the reversed state of the route across the cation planes relaxed to a structure nearer to the tetragonal phase.", "r²SCAN": 74.9}, {"member": "0%", "r²SCAN+rVV10": 72.7, "r²SCAN": 73.2, "PBEsol": 72.5, "LDA": 75.9}, {"member": "2%", "r²SCAN+rVV10": 75.0, "r²SCAN": 77.1, "PBEsol": 75.3, "LDA": 72.6}]}]}